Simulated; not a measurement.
{"material": "amorphous SiO₂/largely crystalline HfO₂ with an oxide layer of 50% Dy and 50% Li", "family": "dipole layers between amorphous silica and largely crystalline hafnia", "design": {"dopant": "Li", "codopant": "Dy", "share": 50}, "added_cations_1e14_per_cm2": {"Dy": 3.63, "Li": 3.63}, "method": "Learned potentials made this structure. NEP89 quenched the two films, and PET-MAD relaxed them, and then, with every mass set to 25 u, melted the middle of the stack at 5000 K, held it at 3200 K for 4.5 ps, cooled it to 1400 K in 9 ps and then to 100 K, and relaxed it. r²SCAN in our DFT code at 500 eV (PAW, Γ point, dipole correction) then relaxed it for up to 12 steps, towards 0.12 eV/Å. Atoms tagged 0 stayed where the potentials put them, and those tagged 2 moved as one body. The undoped stacks' and crystalline oxides' values were calculated beforehand in our DFT code, with the same PAW files. A threshold shift is the vacuum step of a blank, which is the same stack with a layer of HfO₂, less this stack's. The learned potential is poor for open 4f shells, so it melted Y in place of Dy, and only the DFT relaxation tells the two apart. There Dy is trivalent, with its 4f electrons held in the core, so their levels are left out of the gap.", "check_against_measurements": "This method missed its check: for six elements, differences between mean shifts were 0.32 V off, where 0.25 was allowed and predicting no change gives 0.44. That supports a large change's direction, and not its size. The other quantities are unchecked. Measured with Dy alone, in other stacks: about −0.25 V from a 1 nm cap, of which an unknown share reached the interface (Van Elshocht et al., Journal of Vacuum Science and Technology B 27, 209, 2009). No measured shift was compared for Li.", "limits": "There is no silicon channel, gate metal or fixed charge, and the layer was put at the interface by hand. The potentials have no explicit long-range electrostatics. PET-MAD's energies favour large dipoles more than r²SCAN's do, so it probably exaggerates differences between layers. The slab's free faces can set its gap. The melt's height is fixed by an assumed volume for each oxide, which the added thickness mostly repeats.", "note": "This is one small glass. Its step scatters from glass to glass by 0.6 to 1.2 V, depending on the layer, so only the mean of many is a prediction. A state's shares are as our DFT code divides it among the atoms, and another division would give other shares.", "caution": "Some of these results are doubtful; see the notes after them.", "zero_of_the_shifts": "The blank only adds HfO₂ to HfO₂, which should shift nothing, yet its vacuum step lies 0.26 ± 0.05 V from that of the stack with no layer, for an unknown cause. So the zero of these shifts is unsure by about that much, and those from the blank were mostly more negative than the measured ones.", "threshold_shift_of_all_cells_V": {"mean": -0.614, "standard_error": 0.071, "cells": 128, "mean_from_the_stack_with_no_layer": -0.349}, "r2SCAN": {"vacuum_step_hafnia_less_silica_eV": -0.28, "slab_gap_eV": 4.105, "highest_filled_state_shares": {"O": 0.94, "Si": 0.0, "Hf": 0.04, "Dy": 0.01, "Li": 0.01}, "lowest_empty_state_shares": {"O": 0.6, "Si": 0.11, "Hf": 0.05, "Dy": 0.22, "Li": 0.02}, "threshold_shift_V": -1.55, "largest_force_left_eV_per_angstrom": 0.097, "dopants": {"Dy": {"effective_coordination_number": 4.94, "oxygen_bond_angstrom": 2.229, "share_of_its_oxygens_on_Si": 0.38, "share_of_its_oxygens_on_Hf": 0.62}, "Li": {"effective_coordination_number": 3.21, "oxygen_bond_angstrom": 2.008, "share_of_its_oxygens_on_Si": 0.64, "share_of_its_oxygens_on_Hf": 0.57}}, "Si_O_Si_bridges": 41, "oxygens_on_one_Si": 14, "O_O_bonds": 0}, "structure_from_the_learned_potentials": {"cell_angstrom": [10.5, 10.5, 28.0], "elements": "O O Si O O Si O O O O Si Si O Si O O Si Si Si O Si O O O Si Si O O O O Si Si O O O O Si O O O O O Si O Si Si O Si O O O O Si O O O O O O O O Si O Si Si Si O O Si O O O O O Hf O O O O O O Hf Hf Hf Hf O Hf Hf O O O O O O O Hf O Hf O O O O O O Hf O Hf Hf O O Hf O Hf O O O O O Hf Hf Hf O O Hf O O O Hf O O O Hf Hf O O Hf O O O O Hf Hf O O Dy O Dy O O O Li Li O Li O Dy Li O O Dy", "tags": "1001110011011110011100101001010001101000000101000011000101100111111101012112212121111221111122222121122112221122212211111111222211122122121122221111111111111111", "positions_angstrom": [[6.49, 5.85, 11.242], [4.109, 6.675, 7.23], [1.584, 4.051, 7.753], [9.825, 1.198, 9.886], [8.657, 5.598, 12.849], [2.387, 5.658, 10.369], [2.352, 7.379, 5.476], [8.678, 5.124, 7.37], [1.989, 1.142, 9.286], [8.856, 3.542, 9.511], [1.629, 8.667, 6.197], [7.511, 6.57, 12.336], [1.248, 1.298, 11.732], [1.859, 8.622, 9.401], [5.943, 9.044, 11.713], [1.655, 8.47, 7.823], [7.398, 9.168, 8.286], [1.352, 1.746, 13.315], [7.56, 9.234, 11.308], [5.624, 1.827, 12.49], [3.836, 0.393, 6.054], [2.869, 3.189, 7.285], [8.26, 0.67, 17.739], [0.127, 3.354, 7.588], [4.135, 4.535, 15.837], [7.943, 5.652, 6.006], [7.91, 9.407, 5.186], [0.786, 9.553, 10.183], [6.96, 10.434, 7.366], [1.853, 7.157, 10.016], [5.672, 6.67, 7.649], [6.789, 10.482, 5.745], [5.194, 10.15, 5.504], [3.327, 9.399, 9.589], [4.12, 8.334, 13.728], [5.534, 3.272, 6.411], [0.797, 0.686, 10.319], [0.074, 8.82, 5.709], [6.182, 8.06, 8.345], [6.534, 6.389, 6.318], [7.602, 4.289, 5.133], [2.514, 9.981, 5.803], [3.943, 3.288, 6.055], [4.579, 1.118, 10.166], [9.007, 8.393, 5.912], [5.628, 8.657, 13.349], [3.984, 0.674, 7.66], [2.973, 6.073, 6.224], [8.116, 2.613, 7.036], [3.692, 1.853, 5.301], [3.25, 10.158, 16.39], [1.836, 4.515, 9.32], [9.042, 3.619, 7.884], [3.614, 4.779, 5.401], [7.008, 1.477, 5.1], [4.022, 5.892, 10.351], [8.846, 6.849, 5.359], [4.402, 3.642, 14.524], [9.038, 2.594, 12.011], [8.65, 8.45, 7.51], [5.913, 5.393, 8.617], [3.491, 0.522, 9.174], [7.135, 1.758, 10.281], [8.669, 2.199, 10.481], [5.666, 2.068, 10.932], [5.481, 5.15, 10.196], [1.811, 5.249, 11.791], [5.289, 3.593, 10.479], [7.038, 2.917, 5.87], [7.663, 9.629, 9.756], [1.665, 5.462, 6.975], [6.051, 9.988, 14.18], [0.456, 5.918, 22.893], [0.051, 1.107, 14.044], [2.918, 3.846, 18.642], [8.096, 7.659, 20.884], [5.376, 0.664, 21.08], [9.928, 3.042, 16.78], [8.14, 2.407, 22.839], [4.481, 9.622, 19.255], [0.451, 2.418, 22.898], [3.373, 8.022, 15.654], [5.124, 7.766, 18.393], [8.615, 0.917, 13.739], [10.166, 8.755, 15.894], [0.449, 9.42, 22.9], [6.848, 4.158, 22.466], [8.501, 7.708, 18.537], [9.542, 9.373, 19.3], [8.277, 8.031, 16.585], [5.541, 0.743, 17.249], [8.752, 9.773, 14.772], [8.096, 4.156, 20.881], [8.14, 9.404, 22.845], [5.375, 4.163, 21.076], [1.598, 7.669, 22.47], [0.126, 0.666, 21.082], [6.431, 0.592, 18.985], [2.846, 7.675, 20.884], [5.342, 8.168, 16.489], [7.417, 1.852, 15.123], [8.096, 0.655, 20.886], [5.375, 7.666, 21.078], [9.475, 6.037, 19.324], [8.006, 2.5, 16.95], [0.124, 7.668, 21.084], [4.26, 2.414, 21.365], [6.847, 7.659, 22.469], [9.734, 2.4, 19.302], [1.445, 8.401, 15.094], [1.596, 0.668, 22.474], [8.145, 5.903, 22.839], [9.511, 2.413, 21.368], [6.846, 2.574, 18.772], [5.699, 2.412, 22.893], [2.892, 9.42, 22.844], [4.193, 2.332, 19.234], [1.309, 5.032, 18.59], [6.245, 4.543, 18.715], [3.208, 0.43, 18.196], [9.967, 4.222, 18.497], [1.643, 9.839, 18.839], [3.65, 6.013, 15.412], [10.492, 0.555, 18.515], [2.847, 4.166, 20.88], [2.897, 5.918, 22.834], [2.894, 2.421, 22.842], [9.513, 5.912, 21.367], [1.204, 3.349, 13.511], [0.202, 10.486, 16.641], [4.318, 5.551, 19.188], [9.509, 9.415, 21.371], [6.845, 0.658, 22.471], [6.854, 9.094, 18.613], [5.703, 5.912, 22.89], [4.264, 5.915, 21.362], [6.733, 6.508, 18.714], [0.125, 4.163, 21.082], [5.365, 4.399, 16.942], [3.185, 7.594, 17.713], [1.601, 4.166, 22.468], [4.259, 9.416, 21.369], [5.698, 9.411, 22.897], [2.846, 0.672, 20.887], [10.309, 4.417, 12.253], [8.06, 4.451, 17.699], [1.464, 7.527, 18.947], [10.454, 7.618, 17.507], [2.684, 1.181, 14.004], [2.902, 3.793, 16.65], [1.255, 2.751, 16.308], [1.801, 10.449, 15.272], [8.266, 10.412, 12.087], [2.851, 4.458, 13.391], [1.76, 1.964, 18.22], [4.826, 1.496, 14.439], [4.759, 8.382, 10.368], [6.614, 7.33, 13.485], [8.237, 7.782, 11.494], [6.952, 9.682, 16.207]]}, "structure_after_r2SCAN": {"cell_angstrom": [10.5, 10.5, 28.0], "elements": "O O Si O O Si O O O O Si Si O Si O O Si Si Si O Si O O O Si Si O O O O Si Si O O O O Si O O O O O Si O Si Si O Si O O O O Si O O O O O O O O Si O Si Si Si O O Si O O O O O Hf O O O O O O Hf Hf Hf Hf O Hf Hf O O O O O O O Hf O Hf O O O O O O Hf O Hf Hf O O Hf O Hf O O O O O Hf Hf Hf O O Hf O O O Hf O O O Hf Hf O O Hf O O O O Hf Hf O O Dy O Dy O O O Li Li O Li O Dy Li O O Dy", "tags": "1001110011011110011100101001010001101000000101000011000101100111111101012112212121111221111122222121122112221122212211111111222211122122121122221111111111111111", "positions_angstrom": [[6.548, 5.696, 11.223], [4.109, 6.675, 7.23], [1.584, 4.051, 7.753], [9.846, 1.166, 9.858], [8.707, 5.527, 12.872], [2.399, 5.603, 10.394], [2.352, 7.379, 5.476], [8.678, 5.124, 7.37], [2.008, 1.09, 9.28], [8.864, 3.522, 9.499], [1.629, 8.667, 6.197], [7.536, 6.444, 12.32], [1.261, 1.263, 11.711], [1.862, 8.579, 9.407], [5.895, 8.861, 11.662], [1.655, 8.47, 7.823], [7.398, 9.168, 8.286], [1.388, 1.585, 13.323], [7.51, 9.116, 11.295], [5.683, 1.692, 12.436], [3.836, 0.393, 6.054], [2.869, 3.189, 7.285], [8.177, 0.247, 17.618], [0.127, 3.354, 7.588], [4.109, 4.214, 15.735], [7.943, 5.652, 6.006], [7.91, 9.407, 5.186], [0.79, 9.508, 10.189], [6.96, 10.434, 7.366], [1.896, 7.109, 10.014], [5.672, 6.67, 7.649], [6.789, 10.482, 5.745], [5.194, 10.15, 5.504], [3.334, 9.345, 9.573], [4.044, 8.014, 13.599], [5.534, 3.272, 6.411], [0.808, 0.644, 10.304], [0.074, 8.82, 5.709], [6.182, 8.06, 8.345], [6.534, 6.389, 6.318], [7.602, 4.289, 5.133], [2.514, 9.981, 5.803], [3.943, 3.288, 6.055], [4.624, 1.028, 10.138], [9.007, 8.393, 5.912], [5.545, 8.418, 13.279], [3.984, 0.674, 7.66], [2.973, 6.073, 6.224], [8.116, 2.613, 7.036], [3.692, 1.853, 5.301], [3.12, 9.713, 16.267], [1.856, 4.49, 9.315], [9.042, 3.619, 7.884], [3.614, 4.779, 5.401], [7.008, 1.477, 5.1], [4.042, 5.827, 10.382], [8.846, 6.849, 5.359], [4.424, 3.391, 14.396], [9.084, 2.537, 11.991], [8.65, 8.45, 7.51], [5.913, 5.393, 8.617], [3.505, 0.465, 9.173], [7.176, 1.724, 10.235], [8.702, 2.174, 10.466], [5.705, 1.992, 10.891], [5.494, 5.069, 10.186], [1.811, 5.165, 11.803], [5.284, 3.507, 10.43], [7.038, 2.917, 5.87], [7.674, 9.577, 9.764], [1.665, 5.462, 6.975], [5.933, 9.73, 14.136], [0.389, 5.486, 22.764], [0.094, 0.879, 14.009], [2.869, 3.425, 18.528], [8.03, 7.227, 20.756], [5.309, 0.232, 20.951], [9.903, 2.67, 16.67], [8.074, 1.975, 22.71], [4.406, 9.186, 19.132], [0.384, 1.986, 22.77], [3.274, 7.676, 15.542], [5.037, 7.344, 18.261], [8.648, 0.675, 13.756], [10.092, 8.334, 15.743], [0.382, 8.989, 22.771], [6.782, 3.727, 22.337], [8.427, 7.287, 18.384], [9.515, 8.915, 19.16], [8.198, 7.635, 16.436], [5.409, 0.309, 17.171], [8.701, 9.482, 14.672], [8.03, 3.724, 20.752], [8.074, 8.972, 22.716], [5.309, 3.732, 20.947], [1.532, 7.237, 22.342], [0.059, 0.234, 20.954], [6.352, 0.171, 18.882], [2.779, 7.243, 20.755], [5.259, 7.785, 16.372], [7.372, 1.551, 15.069], [8.029, 0.224, 20.758], [5.309, 7.235, 20.949], [9.45, 5.647, 19.197], [7.993, 2.117, 16.904], [0.057, 7.236, 20.955], [4.194, 1.982, 21.236], [6.78, 7.227, 22.34], [9.657, 1.968, 19.162], [1.354, 7.999, 14.901], [1.53, 0.237, 22.345], [8.079, 5.471, 22.71], [9.445, 1.981, 21.239], [6.763, 2.162, 18.639], [5.633, 1.98, 22.764], [2.825, 8.988, 22.715], [4.135, 1.903, 19.116], [1.272, 4.607, 18.463], [6.195, 4.145, 18.622], [3.161, 0.018, 18.06], [9.936, 3.82, 18.41], [1.592, 9.422, 18.718], [3.525, 5.646, 15.254], [10.445, 0.12, 18.39], [2.78, 3.735, 20.751], [2.83, 5.487, 22.706], [2.827, 1.99, 22.713], [9.447, 5.481, 21.238], [1.251, 3.179, 13.607], [0.139, 10.041, 16.526], [4.266, 5.124, 19.065], [9.443, 8.984, 21.242], [6.778, 0.227, 22.342], [6.791, 8.68, 18.479], [5.636, 5.48, 22.761], [4.197, 5.484, 21.233], [6.674, 6.106, 18.58], [0.059, 3.732, 20.953], [5.344, 4.093, 16.826], [3.098, 7.165, 17.585], [1.534, 3.734, 22.34], [4.192, 8.984, 21.24], [5.632, 8.98, 22.768], [2.78, 0.241, 20.758], [10.365, 4.295, 12.388], [8.027, 4.054, 17.644], [1.35, 7.143, 18.822], [10.389, 7.168, 17.319], [2.707, 0.943, 13.96], [2.913, 3.408, 16.537], [1.234, 2.42, 16.191], [1.713, 10.108, 15.111], [8.186, 10.311, 12.077], [2.886, 4.415, 13.456], [1.72, 1.548, 18.066], [4.859, 1.276, 14.348], [4.634, 8.194, 10.418], [6.59, 7.155, 13.451], [8.223, 7.682, 11.48], [6.875, 9.3, 16.113]]}, "notes_on_the_results": {"known_limit": "Where our DFT code holds a lanthanide's 4f shell in the core, it uses pslibrary's PAW files with an added f projector. That projector was set by agreement with VASP, so a repeat in VASP isn't wholly independent. "}, "run_times": ["melt and quench of 2 cells with the learned potential PET-MAD, 64 runs (160 atoms): 2,082 to 7,195 s each on 4 vCPUs (AMD EPYC, Intel Xeon).", "r²SCAN relaxation in our DFT code, 128 runs (160 atoms): 103 to 866 s each on 16 vCPUs (AMD EPYC, Intel Xeon).", "HSE06 single point in our DFT code, 4 runs (160 atoms): 633 to 886 s each on 16 vCPUs (AMD EPYC, Intel Xeon)."]}